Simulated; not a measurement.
{"formula": "C12H13Br2N3Pd", "space_group": "P-1", "property": "band gap", "method": {"name": "HSE06, without phonons or spin–orbit coupling, but for the values that name the coupling", "program": "dft", "known_error": ""}, "notes": ["Coordinates of k are in the reciprocal axes of the conventional cell."], "values": {"band_gap_eV": 3.75, "gap_type": "direct", "valence_top_at": "zone-boundary point k = (0.5, 0.5, 0.5)", "conduction_bottom_at": "zone-boundary point k = (0.5, 0.5, 0.5)", "least_direct_gap_eV": 3.75, "band_gap_with_spin_orbit_eV": 3.7}, "structure": {"cell": {"a": 7.676, "b": 9.176, "c": 9.872, "alpha": 81.61, "beta": 78.13, "gamma": 86.04}, "sites": [["N", "2i", 0.0815, 0.2932, 0.2052], ["N", "2i", 0.2551, 0.2517, 0.0141], ["N", "2i", 0.3842, 0.4316, 0.8471], ["H", "2i", 0.0128, 0.0685, 0.2835], ["H", "2i", 0.0543, 0.6406, 0.4558], ["H", "2i", 0.0392, 0.5223, 0.7116], ["H", "2i", 0.1631, 0.6832, 0.6665], ["H", "2i", 0.2353, 0.0135, 0.038], ["H", "2i", 0.2268, 0.2404, 0.573], ["H", "2i", 0.2191, 0.8876, 0.4222], ["H", "2i", 0.2887, 0.2232, 0.3836], ["H", "2i", 0.3548, 0.5781, 0.4676], ["H", "2i", 0.3798, 0.8499, 0.5284], ["H", "2i", 0.4238, 0.0652, 0.838], ["H", "2i", 0.4129, 0.9917, 0.383], ["H", "2i", 0.5001, 0.4062, 0.3042], ["Pd", "2i", 0.2515, 0.5608, 0.9925], ["C", "2i", 0.0295, 0.6414, 0.6796], ["C", "2i", 0.0372, 0.3251, 0.4538], ["C", "2i", 0.0893, 0.1421, 0.2014], ["C", "2i", 0.1824, 0.363, 0.0893], ["C", "2i", 0.1926, 0.2593, 0.4705], ["C", "2i", 0.1985, 0.1152, 0.0813], ["C", "2i", 0.3643, 0.2862, 0.8846], ["C", "2i", 0.3625, 0.8821, 0.4206], ["C", "2i", 0.4437, 0.1812, 0.8019], ["C", "2i", 0.434, 0.6216, 0.3678], ["C", "2i", 0.4526, 0.773, 0.3282], ["C", "2i", 0.4852, 0.4761, 0.7217], ["Br", "2i", 0.0881, 0.7112, 0.1651], ["Br", "2i", 0.3616, 0.7938, 0.8438]], "relaxed_in": "r²SCAN+rVV10", "starting_structure": "a measured one from the Crystallography Open Database"}, "ground_state": {"method": "r²SCAN+rVV10", "program": "dft", "energy_above_hull_meV_per_atom": 235, "band_gap_eV": 2.65, "magnetic_order": "none"}, "notes_on_the_results": {"notes": ["The valence bands are as high at a point near k = (0.33, 0.33, 0.22), to within 0.01 eV.", "The gap with spin–orbit coupling is HSE06's, less the 0.05 eV that the coupling takes from the gap in r²SCAN on this structure."]}, "run_times": {"this_property": ["HSE06 single point with band energies (62 atoms, 18 k-points, bands at 8 k-points): 34 s on 32 vCPUs (AMD EPYC).", "r²SCAN single point, 2 runs (62 atoms): 10 s (18 k-points) and 23 s (60 k-points) on 16 vCPUs.", "r²SCAN single point with band energies, 2 runs (62 atoms, 18 k-points): 16 s (bands at 30 k-points) and 28 s (bands at 81 k-points) on 16 vCPUs (AMD EPYC).", "r²SCAN+SOC single point with band energies (62 atoms, 18 k-points, with a search for the band edges over many further k-points): 27 s on 16 vCPUs (AMD EPYC).", "Together these used 46 vCPU-minutes.", "Of these, the runs added for a study of the band edges with spin–orbit coupling (methods run: r²SCAN, r²SCAN+SOC) used 28 vCPU-minutes.", "A calculation may also rest on runs that weren't added for it."]}}